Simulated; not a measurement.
{"formula": "CsPuSnF6", "space_group": "P1", "property": "relaxed structure and formation energy", "method": {"name": "r²SCAN", "program": "dft", "known_error": "On compounds of Pa to Cm in our tests, with or without rVV10, it missed over 50 measured formation enthalpies by 0.07 to 0.08 eV per atom and 147 volumes by 2.2% on average."}, "notes": ["A learned potential took the relaxation's first steps, and DFT finished it. No distortion of lower symmetry was looked for, except any that an order of spins or orbitals brings, so the crystal may be unstable against one.", "The values with spin–orbit coupling rest on a further run, with no atom moved and the spins started along c. All the others leave it out. With Pa to Cm we haven't tested the coupling's effect on the formation energy against measurement, and it can differ much between functionals and between programs.", "The hull is built from a list of measured and predicted phases of these elements, in the same method. Most of those were relaxed by a learned potential and then loosely by DFT, which in a few left the potential's cell as it was.", "In our tests the cohesive energies of Th to Cm missed by up to 1 eV per atom.", "The density takes Pu's mass number as 244.", "A label such as F1 counts that element's sites, in the structure's order.", "Our list of phases has no other structure of this formula, so none was compared.", "A partly filled 5f shell has several states in r²SCAN, and a calculation can end in one that is up to 0.1 eV per atom above the lowest, with another gap and another ranking of the magnetic orders.", "The moments on plutonium are the spins alone, without the orbital moment, which opposes the spin and is usually as large or larger. The real moments on plutonium, and their order, may be quite different, or they may vanish. With five 5f electrons plutonium's real moment is about 1 μB at most, and with six it is zero, so a larger spin here doesn't mean a larger real moment.", "Plutonium has no stable isotope, so this crystal is radioactive.", "With spin–orbit coupling a gap in r²SCAN is usually too narrow, so it needn't be nearer the real one than the gap without.", "r²SCAN can choose the wrong magnetic order, or give one to a crystal that really has none."], "caution": "Some of these results are doubtful; see the notes after them.", "values": {"formation_energy_eV_per_atom": -3.271, "energy_above_hull_meV_per_atom": 100, "cohesive_energy_eV_per_atom": 4.66, "band_gap_eV": 1.03, "gap_is_direct": true, "least_direct_gap_eV": 1.03, "density_g_per_cm3": 5.58, "volume_Å3_per_atom": 20.16, "magnetic_order": "ferromagnetic", "kind_of_order_is_decided_in_this_method": false, "net_moment_μB_per_formula_unit": 5.0, "formation_energy_with_spin_orbit_eV_per_atom": -3.253, "band_gap_with_spin_orbit_eV": 0.9, "dimensions_of_bonding": 3, "is_polar": true, "nearest_neighbours_Å": {"Sn–F": 2.11, "Pu–F": 2.24, "Cs–F": 2.87}, "neighbours": {"Cs": "9 F at 2.87 to 3.66 Å [2 more F at 4.03 to 4.11 Å]", "Pu": "7 F at 2.24 to 2.42 Å", "Sn": "5 F (4 at 2.11 to 2.38 and 1 at 2.71 Å)", "F1": "2 Pu at 2.33 and 2.34 Å (161° apart) and 1 Cs at 3.66 Å", "F2": "1 Pu at 2.24 Å, 1 Sn at 2.71 Å and 2 Cs at 2.87 and 2.98 Å", "F3": "1 Pu at 2.35 Å, 1 Sn at 2.38 Å and 2 Cs at 2.95 and 3.12 Å", "F4": "1 Sn at 2.18 Å, 1 Pu at 2.40 Å and 2 Cs at 3.42 and 3.63 Å", "F5 and F6": "1 Sn at 2.11 to 2.15 Å, 1 Pu at 2.41 to 2.42 Å and 1 Cs at 2.90 to 2.95 Å"}, "shortest_distances_of_other_pairs_Å": {"Pu–Sn": 3.75}, "lowest_mixture_of_other_formulas": [{"formula": "Cs2SnF6", "space_group": "P-3m1", "share_of_atoms": 0.5, "formation_energy_eV_per_atom": -3.016, "structure_is_from": "the Materials Project"}, {"formula": "PuF3", "space_group": "P6_3cm", "share_of_atoms": 0.444, "formation_energy_eV_per_atom": -4.194, "structure_is_by_analogy": true}, {"formula": "Sn", "share_of_atoms": 0.056}], "energy_above_that_mixture_meV_per_atom": 100}, "structure": {"cell": {"a": 4.602, "b": 6.57, "c": 6.656, "alpha": 65.57, "beta": 89.42, "gamma": 82.52}, "sites": [["Cs", "1a", 0, 0, 0], ["Pu", "1a", 0.6671, 0.7124, 0.6431], ["Sn", "1a", 0.4993, 0.3647, 0.3427], ["F", "1a", 0.178, 0.6527, 0.6927], ["F", "1a", 0.4886, -0.0022, 0.73], ["F", "1a", 0.5194, 0.7431, 0.2935], ["F", "1a", 0.7269, 0.4928, 0.0348], ["F", "1a", 0.7933, 0.3796, 0.5763], ["F", "1a", 0.8004, 0.0689, 0.3844]], "relaxed_in": "r²SCAN", "before_relaxation": {"source": "a calculated one from the Alexandria database", "space_group": "P1", "cell": {"a": 4.601, "b": 6.721, "c": 6.824, "alpha": 64.38, "beta": 88.7, "gamma": 82.44}, "sites": [["Cs", "1a", 0, 0, 0], ["Pu", "1a", 0.6665, 0.7193, 0.6413], ["Sn", "1a", 0.5106, 0.3638, 0.3536], ["F", "1a", 0.1783, 0.6613, 0.6968], ["F", "1a", 0.4899, 0.0111, 0.7159], ["F", "1a", 0.5134, 0.7574, 0.3013], ["F", "1a", 0.7234, 0.5092, 0.0273], ["F", "1a", 0.8084, 0.3916, 0.5806], ["F", "1a", 0.8162, 0.0737, 0.3813]]}}, "notes_on_the_results": {"notes": ["Through its 7 F, Pu shares edges with 2 Sn, and corners with 2 Pu and 1 Sn. Through its 5 F, Sn shares edges with 2 Pu, and a corner with 1 Pu. That count leaves out Cs.", "The formation energy is relative to bcc Cs, distorted δ-Pu (not its usual form, antiferromagnetic in r²SCAN, unlike the real metal), grey Sn and F₂ molecules.", "The magnetic order is undecided, since the lowest states are too close to rank with confidence.", "The band gap is direct, at the zone-boundary point k = (0.5, 0, 0). Both edges of the gap belong to the majority spin. The conduction bands are as low at the zone-boundary point k = (0.5, 0.5, 0.5), to within 0.01 eV. r²SCAN puts the filled 5f levels of plutonium too high and the empty ones too low, so the real gap may be much wider than r²SCAN's, as it was by 1.5 to 2 eV in our tests of three dioxides. Here k is in the reciprocal axes of the conventional cell."]}, "run_times": {"relaxation_and_ground_state": ["The learned potential PET-OMat, first guess at the structure, which DFT may not use (9 atoms): 9 s on 4 vCPUs (AMD EPYC).", "r²SCAN single point, 13 runs (spin-polarised): from 48 s (9 atoms, 48 k-points, light settings) to 5.9 min (9 atoms, 60 k-points) on 4 vCPUs (Intel Xeon), summing to 22 min.", "r²SCAN single point, 12 runs (spin-polarised): from 15 s (18 atoms, 24 k-points, light settings) to 7.2 min (36 atoms, 72 k-points) on 16 vCPUs, summing to 17 min.", "r²SCAN relaxation (9 atoms, 60 k-points, spin-polarised, 11 steps): 5.0 min on 16 vCPUs (Intel Xeon).", "r²SCAN single point with band energies, 2 runs (9 atoms, 288 k-points, spin-polarised): 2.9 min (bands at 186 k-points) and 3.6 min (bands at 31 k-points) on 16 vCPUs (Intel Xeon).", "r²SCAN single point with band energies (9 atoms, 36 k-points, bands at 16 k-points, spin-polarised): 89 s on 4 vCPUs (Intel Xeon).", "r²SCAN+SOC single point with band energies, 2 runs (9 atoms, 36 k-points): 3.9 min (bands at 16 k-points) and 16 min (with a search for the band edges over many further k-points) on 16 vCPUs (Intel Xeon).", "Together these used 14 vCPU-hours."]}}